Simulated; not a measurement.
{"formula": "Sr3V2O8", "space_group": "R-3m", "property": "shifts of the vibrations at Γ with pressure", "method": {"name": "harmonic modes at Γ, from force constants by perturbation theory in r²SCAN, in cells with 2% less and more volume, with the shape and atoms relaxed", "program": "The DFT code, with our own scripts for the modes and their slopes", "known_error": "In our tests on 14 insulators without moments, half of 62 measured slopes, all under 10 cm⁻¹ per GPa, were met within 0.4, and nine in ten within 1.1."}, "notes": ["A Grüneisen parameter is −d ln ν/d ln V, and a slope is that times the frequency over the bulk modulus, both at zero pressure and 0 K.", "A line whose frequency is imaginary or zero is given no shift.", "Under 50 cm⁻¹ neither a Grüneisen parameter nor a slope counts as a value, since a small error in the forces can change them much.", "In our tests, two codes' Grüneisen parameters differed by up to 0.15 for lines above 170 cm⁻¹, and mostly by up to 0.4 for those from 90 to 150, and none under 90 was compared. For a line near 90 cm⁻¹ that pressure softens fast, they were −5.9 and −4.4.", "Polar modes are taken at their transverse frequencies.", "A negative frequency is an imaginary one.", "The remaining notes are on the crystal's structure and ground state.", "In our tests on thirteen oxides of pentavalent V, the gap in r²SCAN was from 13% narrower than the measured one to 30% wider, and more often wider."], "caution": "Some of these results are doubtful; see the notes after them.", "values": {"highest_mode_slope_cm-1_per_GPa": null, "highest_mode_gruneisen_parameter": null, "least_gruneisen_parameter_of_modes_from_50_cm-1": null, "modes": [{"frequency_cm-1": -67, "symmetry": "A2g", "allowed_in": "neither Raman nor infrared", "gruneisen_parameter": null, "slope_cm-1_per_GPa": null, "kinetic_energy_and_motion": "O 100%; turns VO₄ groups"}, {"frequency_cm-1": 114, "symmetry": "Eg", "allowed_in": "Raman", "gruneisen_parameter": null, "slope_cm-1_per_GPa": null, "kinetic_energy_and_motion": "Sr 76%, O 15%"}, {"frequency_cm-1": 140, "symmetry": "A1g", "allowed_in": "Raman", "gruneisen_parameter": null, "slope_cm-1_per_GPa": null, "kinetic_energy_and_motion": "Sr 78%"}, {"frequency_cm-1": 224, "symmetry": "A1g", "allowed_in": "Raman", "gruneisen_parameter": null, "slope_cm-1_per_GPa": null, "kinetic_energy_and_motion": "V 43%, O 36%, Sr 21%; shifts VO₄ groups"}, {"frequency_cm-1": 354, "symmetry": "Eu", "allowed_in": "infrared", "gruneisen_parameter": null, "slope_cm-1_per_GPa": null, "kinetic_energy_and_motion": "O 76%, V 23%; bends VO₄ groups"}, {"frequency_cm-1": 436, "symmetry": "A1g", "allowed_in": "Raman", "gruneisen_parameter": null, "slope_cm-1_per_GPa": null, "kinetic_energy_and_motion": "O 90%; bends VO₄ groups"}, {"frequency_cm-1": 804, "symmetry": "Eg", "allowed_in": "Raman", "gruneisen_parameter": null, "slope_cm-1_per_GPa": null, "kinetic_energy_and_motion": "O 65%, V 35%; stretches V–O antisymmetrically"}, {"frequency_cm-1": 872, "symmetry": "A1g", "allowed_in": "Raman", "gruneisen_parameter": null, "slope_cm-1_per_GPa": null, "kinetic_energy_and_motion": "O 66%, V 34%; stretches V–O antisymmetrically"}, {"frequency_cm-1": 883, "symmetry": "A1g", "allowed_in": "Raman", "gruneisen_parameter": null, "slope_cm-1_per_GPa": null, "kinetic_energy_and_motion": "O 100%; stretches V–O symmetrically"}, {"frequency_cm-1": 900, "symmetry": "A2u", "allowed_in": "infrared", "gruneisen_parameter": null, "slope_cm-1_per_GPa": null, "kinetic_energy_and_motion": "O 91%; stretches V–O"}], "bulk_modulus_GPa": 88, "percent_change_of_axes_for_1_percent_of_volume": {"a": 0.43, "c": 0.13}}, "structure": {"cell": {"a": 5.609, "c": 20.119}, "sites": [["Sr", "3a", 0, 0, 0], ["Sr", "6c", 0, 0, 0.202], ["V", "6c", 0, 0, 0.4061], ["O", "6c", 0, 0, 0.322], ["O", "18h", 0.1659, 0.8341, 0.5652]], "relaxed_in": "r²SCAN", "starting_structure": "a measured one from the Crystallography Open Database"}, "ground_state": {"method": "r²SCAN", "program": "dft", "energy_above_hull_meV_per_atom": 0, "magnetic_order": "none"}, "notes_on_the_results": {"notes": ["An imaginary frequency means that in r²SCAN the crystal would distort along that vibration. Moving the atoms along the vibration at 67i cm⁻¹ would lower the space group to R-3.", "No shift counts as a value, since the structure is unstable as calculated.", "Its harmonic spectrum, by frozen waves, has a mode of 67i cm⁻¹ at Γ, so the crystal may distort at 0 K, and all of this is for the undistorted structure."]}, "run_times": {"this_property": ["r²SCAN relaxation in a fixed cell, 5 runs (13 atoms, 245 k-points): from 5 s (1 step) to 34 s (6 steps) on 16 vCPUs, summing to 75 s.", "r²SCAN DFPT Γ-point phonons with their ground state, 3 runs (13 atoms, 4×4×4 k-mesh): 2.1 to 5.6 min each on 16 vCPUs, summing to 10 min.", "Together these used 3.1 vCPU-hours."]}}